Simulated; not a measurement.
{"formula": "C5H9NO3S", "space_group": "P-1", "property": "electric field gradients and quadrupole couplings", "method": {"name": "r²SCAN+rVV10", "program": "dft", "known_error": "In our tests on 74 crystals, 83 quadrupole couplings of various elements lay typically 10% from the measured ones, and within 25% four times in five, though small ones can be far off."}, "notes": ["The gradients are for atoms at rest. Vzz is the tensor's principal value of largest size. A coupling is the size of eQVzz/h, for the isotope's tabulated quadrupole moment Q (Stone, IAEA, INDC(NDS)-0833, 2021). A site's number counts its element's sites in the structure's order.", "Our tests had no ²H, and no ¹⁴N in a molecule. Where water or a CH₃, NH₃ or NH₄ group turns, a measured coupling is an average, and can be far smaller.", "The remaining notes are on the crystal's structure and ground state.", "In a crystal of molecules, the gap in r²SCAN+rVV10 was typically 35 to 45% narrower than by G₀W₀ in our tests."], "caution": "Some of these results are doubtful; see the notes after them.", "structure": {"cell": {"a": 5.146, "b": 7.613, "c": 9.454, "alpha": 90.3, "beta": 103.07, "gamma": 99.71}, "sites": [["C", "2i", 0.0046, 0.2834, 0.3867], ["C", "2i", 0.0992, 0.7803, 0.9526], ["C", "2i", 0.2652, 0.8205, 0.69], ["C", "2i", 0.316, 0.3211, 0.77], ["C", "2i", 0.3191, 0.348, 0.613], ["H", "2i", 0.0425, 0.1355, 0.0992], ["H", "2i", 0, 0.3584, 0.0582], ["H", "2i", 0.1786, 0.8241, 0.0666], ["H", "2i", 0.1408, 0.3663, 0.7954], ["H", "2i", 0.2855, 0.9478, 0.409], ["H", "2i", 0.3121, 0.1813, 0.7963], ["H", "2i", 0.3246, 0.487, 0.5851], ["H", "2i", 0.4902, 0.3032, 0.5826], ["H", "2i", 0.4986, 0.401, 0.8375], ["O", "2i", 0.0711, 0.2426, 0.5258], ["O", "2i", 0.1389, 0.3947, 0.3295], ["O", "2i", 0.3423, 0.0093, 0.3261], ["N", "2i", 0.4042, 0.9035, 0.6057], ["S", "2i", 0.3946, 0.8137, 0.8761]], "relaxed_in": "r²SCAN+rVV10", "starting_structure": "a measured one from the Crystallography Open Database"}, "values": {"sites": {"C1": {"Vzz_1e21_V_per_m2": 2.91, "asymmetry": 0.97}, "C2": {"Vzz_1e21_V_per_m2": 3.16, "asymmetry": 0.02}, "C3": {"Vzz_1e21_V_per_m2": -1.31, "asymmetry": 0.32}, "C4": {"Vzz_1e21_V_per_m2": 0.74, "asymmetry": 0.21}, "C5": {"Vzz_1e21_V_per_m2": 5.27, "asymmetry": 0.07}, "H1": {"Vzz_1e21_V_per_m2": 2.8, "asymmetry": 0.04, "isotope": "2H", "quadrupole_coupling_size_MHz": 0.193, "highest_NQR_line_MHz": 0.147}, "H2": {"Vzz_1e21_V_per_m2": 2.87, "asymmetry": 0.04, "isotope": "2H", "quadrupole_coupling_size_MHz": 0.198, "highest_NQR_line_MHz": 0.151}, "H3": {"Vzz_1e21_V_per_m2": 2.73, "asymmetry": 0.05, "isotope": "2H", "quadrupole_coupling_size_MHz": 0.189, "highest_NQR_line_MHz": 0.144}, "H4": {"Vzz_1e21_V_per_m2": 2.79, "asymmetry": 0.03, "isotope": "2H", "quadrupole_coupling_size_MHz": 0.193, "highest_NQR_line_MHz": 0.146}, "H5": {"Vzz_1e21_V_per_m2": 3.09, "asymmetry": 0.16, "isotope": "2H", "quadrupole_coupling_size_MHz": 0.213, "highest_NQR_line_MHz": 0.169}, "H6": {"Vzz_1e21_V_per_m2": 2.77, "asymmetry": 0.03, "isotope": "2H", "quadrupole_coupling_size_MHz": 0.192, "highest_NQR_line_MHz": 0.145}, "H7": {"Vzz_1e21_V_per_m2": 2.75, "asymmetry": 0.07, "isotope": "2H", "quadrupole_coupling_size_MHz": 0.19, "highest_NQR_line_MHz": 0.146}, "H8": {"Vzz_1e21_V_per_m2": 2.7, "asymmetry": 0.07, "isotope": "2H", "quadrupole_coupling_size_MHz": 0.187, "highest_NQR_line_MHz": 0.143}, "H9": {"Vzz_1e21_V_per_m2": 2.82, "asymmetry": 0.02, "isotope": "2H", "quadrupole_coupling_size_MHz": 0.195, "highest_NQR_line_MHz": 0.147}, "O1": {"Vzz_1e21_V_per_m2": 15.2, "asymmetry": 0.39, "isotope": "17O", "quadrupole_coupling_size_MHz": 9.38, "highest_NQR_line_MHz": 2.74}, "O2": {"Vzz_1e21_V_per_m2": -15.2, "asymmetry": 0.04, "isotope": "17O", "quadrupole_coupling_size_MHz": 9.44, "highest_NQR_line_MHz": 2.83}, "O3": {"Vzz_1e21_V_per_m2": 19.7, "asymmetry": 0.59, "isotope": "17O", "quadrupole_coupling_size_MHz": 12.2, "highest_NQR_line_MHz": 3.45}, "N": {"Vzz_1e21_V_per_m2": -10.2, "asymmetry": 0.73, "Vzz_axis": "at 38° to its shortest bond (to C)", "isotope": "14N", "quadrupole_coupling_size_MHz": 5.02, "highest_NQR_line_MHz": 4.68}, "S": {"Vzz_1e21_V_per_m2": -22.7, "asymmetry": 0.83, "isotope": "33S", "quadrupole_coupling_size_MHz": 38.1, "highest_NQR_line_MHz": 21.1}}}, "ground_state": {"method": "r²SCAN+rVV10", "program": "dft", "energy_above_hull_meV_per_atom": 286, "magnetic_order": "none"}, "notes_on_the_results": {"notes": ["By Löwdin's projections, N's p orbital along the axis of Vzz holds 1.50 electrons, and the two across it 1.06 each on average. These counts move charge from anions to cations, so they compare only between sites with like neighbours, and to about 0.03 electron. In our tests such counts followed large changes of a gradient, but not always those of about 10%.", "Where the asymmetry is near 1, Vzz's sign and axis say little.", "The remaining notes are on the crystal's structure and ground state.", "The crystal's relaxation moved far from the starting structure.", "Its volume ends 10% smaller and its cell's b ends 8% shorter than in the measured structure from which it began. The calculation leaves out thermal and zero-point expansion.", "Another structure of this formula, a measured one (COD 7210398) in space group P1, made of separate C₅H₉O₃NS molecules whose atoms are bonded differently, lies 152 meV per atom below the crystal."]}, "run_times": {"this_property": ["r²SCAN+rVV10 single point with electric field gradients (38 atoms, 112 k-points): 16 s on 16 vCPUs (AMD EPYC).", "r²SCAN+rVV10 single point (38 atoms, 112 k-points): 17 s on 16 vCPUs (AMD EPYC).", "Together these used 8.8 vCPU-minutes."]}}